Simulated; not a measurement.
{"formula": "CrMo2Te4Se2", "space_group": "R3m", "property": "band gap", "method": {"name": "HSE06, without phonons or spin–orbit coupling", "program": "dft", "known_error": "In our tests HSE06 left no gap in two magnets that are measured to have one of about 1 eV or more."}, "notes": ["The calculation keeps the crystal's symmetry, so it could miss a gap that needs orbitals or charges to order, or atoms to pair.", "The remaining notes are on the crystal's structure and ground state.", "Without a U, r²SCAN+rVV10 can turn an insulating sulfide or selenide with moments into a metal, as r²SCAN did GaV₄S₈ in our tests, though most such metals had no gap in HSE06 either.", "r²SCAN+rVV10 can give a metal moments that are too large, or that the real one lacks, and can choose the wrong order."], "caution": "The crystal's structure or ground state is in some doubt; see the notes after the results.", "structure": {"cell": {"a": 3.506, "c": 60.007}, "sites": [["Cr", "3a", 0, 0, 0], ["Mo", "3a", 0, 0, 0.2254], ["Mo", "3a", 0, 0, 0.7734], ["Te", "3a", 0, 0, 0.0767], ["Te", "3a", 0, 0, 0.1369], ["Te", "3a", 0, 0, 0.8619], ["Te", "3a", 0, 0, 0.9221], ["Se", "3a", 0, 0, 0.3085], ["Se", "3a", 0, 0, 0.3582]], "relaxed_in": "r²SCAN+rVV10", "starting_structure": "a calculated one from the Alexandria database"}, "values": {"band_gap_eV": 0.0}, "ground_state": {"method": "r²SCAN+rVV10", "program": "dft", "energy_above_hull_meV_per_atom": 109, "band_gap_eV": 0.0, "band_gap_with_spin_orbit_eV": 0.0, "magnetic_order": "antiferromagnetic", "kind_of_order_is_decided_in_this_method": false}, "notes_on_the_results": {"notes": ["The remaining notes are on the crystal's structure and ground state.", "The crystal's relaxation began in space group P3m1 with 9 atoms in the primitive cell, and didn't keep that symmetry.", "The magnetic order is undecided, since the lowest states are too close to rank with confidence."]}, "run_times": {"this_property": ["HSE06 single point with band energies (18 atoms, 64 k-points, bands at 5 k-points, spin-polarised): 26 min on 32 vCPUs (AMD EPYC).", "PBEsol+U single point, 6 runs (18 atoms, 15 k-points, spin-polarised): 17 to 34 s each on 4 vCPUs (AMD EPYC), summing to 2.5 min.", "PBEsol+U search for the lowest filling of the orbitals (18 atoms, 15 k-points, spin-polarised, light settings): 92 s on 4 vCPUs (AMD EPYC).", "HSE06 single point (18 atoms, 64 k-points, spin-polarised): 29 min on 32 vCPUs (AMD EPYC).", "Together these used 30 vCPU-hours."]}}